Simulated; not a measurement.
{"formula": "FePt2Cu", "space_group": "P4/mmm", "property": "orbital make-up of the electronic states", "method": {"name": "r²SCAN, with Löwdin's projections of the states", "program": "our DFT code", "known_error": "In our tests on 61 crystals, our DFT code and VASP agreed within 0.05 eV on a centre and 1 point on a share nine times in ten, but another choice of orbitals often changes a share by 10 to 60% of itself, and typically moves a centre by 0.1 eV, or by 0.3 for an early metal's d and 0.7 for a metal's p."}, "notes": ["Our DFT code projects the states on free atoms' orbitals, made orthogonal by Löwdin's method, and our own script averages over energy, so counts and shares are approximate.", "A shell's centre is the mean energy of the middle 80% of its filled states, over all its element's atoms, and its marks are the means around their 10% and 90% points. Its count includes its share of the bonds, so a formally empty shell has one too.", "Energies are from the Fermi level, and states are counted down to −12 eV. A shell may have gaps between its marks, so its centre is a mean and needn't be a level. Weight in a distant band can pull a mark far out, and the centre too.", "Densities of states are of both spins, and are converged to about 5%, except beside narrow peaks and in dips. Those at the Fermi level are averaged over about 0.1 eV, so beside a steep edge they take in its tail.", "The rest of the states lies in shells that aren't named, such as most elements' outer s, or in no orbital, as between the atoms. Most metals' empty p shells aren't projected on, so their neighbours' counts and shares take in part of that weight.", "These states are calculated without spin–orbit coupling, which would split Pt 5d.", "The remaining notes are on the crystal's structure and ground state.", "A crystal with this formula and space group has been made, but this one began from another, predicted structure, and needn't have the same arrangement of atoms.", "r²SCAN puts the magnetic metals Cr, Fe and Co too low in energy beside many of their compounds, so one that has been made can seem unstable, most of all where that element is among its competing phases.", "r²SCAN can give a metal moments that are too large, or that the real one lacks, and can choose the wrong order."], "caution": "The crystal's structure or ground state is in some doubt; see the notes after the results.", "structure": {"cell": {"a": 2.762, "c": 7.179}, "sites": [["Fe", "1a", 0, 0, 0], ["Pt", "2h", 0.5, 0.5, 0.2495], ["Cu", "1b", 0, 0, 0.5]], "relaxed_in": "r²SCAN", "starting_structure": "a calculated one from the Alexandria database"}, "values": {"filled_shells": {"Fe 3d": {"electrons_per_atom": 6.5, "centre_eV": -3.5, "lower_mark_eV": -5.7, "upper_mark_eV": -0.8}, "Pt 5d": {"electrons_per_atom": 9.1, "centre_eV": -3.48, "lower_mark_eV": -5.8, "upper_mark_eV": -1.0}, "Cu 3d": {"electrons_per_atom": 9.7, "centre_eV": -2.38, "lower_mark_eV": -4.3, "upper_mark_eV": -1.0}}, "states_at_the_fermi_level_per_eV_per_atom": 0.52, "mean_states_per_eV_per_atom_in_ranges_from_the_fermi_level": {"−1.5 to 0 eV": 1.15, "−0.3 to 0 eV": 0.64, "0 to 0.3 eV": 0.48, "0 to 1.5 eV": 0.58}, "shares_at_the_fermi_level_percent": {"Fe 3d": 41, "Pt 5d": 29, "Cu 3d": 9, "the rest": 21}, "states_at_the_fermi_level_per_eV_per_atom_of_its_element": {"Fe 3d": 0.86, "Pt 5d": 0.3, "Cu 3d": 0.18}}, "ground_state": {"method": "r²SCAN", "program": "our DFT code", "energy_above_hull_meV_per_atom": 39, "magnetic_order": "ferromagnetic"}, "notes_on_the_results": {"notes": ["Within 1.5 eV of the Fermi level the density of states, per eV and atom and averaged over about 0.1 eV, is highest (1.72) at the lower end of that range. Within 1.5 eV of the Fermi level it is lowest (0.39) at +0.55 eV.", "The remaining notes are on the crystal's structure and ground state.", "The crystal lies 39 meV per atom above another structure of this formula, one from OQMD in space group I4/mmm."]}, "run_times": {"this_property": ["Our DFT code, r²SCAN single point with density of states (4 atoms, 845 k-points, 5,184-point k-mesh for the density of states, spin-polarised): 75 s on 4 vCPUs (Intel Xeon)."]}}